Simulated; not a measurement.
{"formula": "RaY2F8", "space_group": "C2/m", "property": "band gap", "method": {"name": "HSE06, without phonons or spin–orbit coupling, but for the values that name the coupling", "program": "dft"}, "notes": ["The change that spin–orbit coupling makes to the gap is from HSE06 made self-consistent with it.", "Coordinates of k are in the reciprocal axes of the conventional cell.", "The remaining notes are on the crystal's structure and ground state.", "Nearly all the compounds of Ra from which the hull is built are copies of like elements' compounds, so a missing competing phase is likelier than usual."], "structure": {"cell": {"a": 7.016, "b": 10.639, "c": 4.308, "beta": 98.88}, "sites": [["Ra", "2a", 0, 0, 0], ["Y", "4h", 0, 0.3248, 0.5], ["F", "4g", 0, 0.2641, 0], ["F", "4i", 0.3967, 0, 0.2294], ["F", "8j", 0.1869, 0.1422, 0.5582]], "relaxed_in": "r²SCAN", "starting_structure": "a guess, made by putting other elements into another crystal's structure, with its cell estimated from like compounds, by learned potentials and a fit to DFT's volumes"}, "values": {"band_gap_eV": 9.37, "gap_type": "indirect", "valence_top_at": "zone-boundary point k = (0, 1, 0.5)", "conduction_bottom_at": "Γ", "least_direct_gap_eV": 9.46, "least_direct_gap_at": "Γ", "band_gap_with_spin_orbit_eV": 9.36, "least_direct_gap_with_spin_orbit_eV": 9.45}, "ground_state": {"method": "r²SCAN", "program": "dft", "energy_above_hull_meV_per_atom": 0, "band_gap_eV": 7.91, "band_gap_with_spin_orbit_eV": 7.91, "magnetic_order": "none"}, "notes_on_the_results": {"on_the_method": {"known_error": "In our tests on 19 halides to which it gave over 6 eV, HSE06 was 2 eV narrower than the measured gap on average."}}, "run_times": {"this_property": ["HSE06 single point with band energies, 2 runs (11 atoms): 8 s (24 k-points, bands at 1 k-point) and 32 s (36 k-points, bands at 5 k-points) on 16 vCPUs (Intel Xeon).", "HSE06+SOC single point with band energies (11 atoms, 24 k-points, bands at 1 k-point): 2.6 min on 32 vCPUs (Intel Xeon).", "Together these used 95 vCPU-minutes."]}}